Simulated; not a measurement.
{"formula": "Au8SnSb6", "space_group": "P-1", "property": "Mössbauer parameters", "of": {"nucleus": "197Au"}, "method": {"name": "r²SCAN", "program": "dft", "known_error": "Those of linear gold(I) were 11 to 38% too small, and those of square-planar gold(III) up to 1.9 mm/s off, most of all where the measured one is near zero."}, "notes": ["Spin–orbit coupling is left out, which can move the gradients at and beside Au, Sn and Sb. In our tests it moved some heavy elements' by next to nothing, and Bi's in Bi₂Se₃ by over half.", "The line was fitted to shifts from −1.47 to +2.45 mm/s, so one outside that range may be further off."], "caution": "The crystal's structure or ground state is in some doubt; see the notes after the results.", "values": {"sites": {"Au1": {"isomer_shift_mm_per_s": null, "quadrupole_splitting_mm_per_s": 2.51, "Vzz_1e21_V_per_m2": 22.8, "asymmetry": 0.47, "Vzz_axis": "at 76° to its shortest bond (to Sb)"}, "Au2": {"isomer_shift_mm_per_s": null, "quadrupole_splitting_mm_per_s": 1.55, "Vzz_1e21_V_per_m2": 13.7, "asymmetry": 0.63, "Vzz_axis": "at 75° to its shortest bond (to Sb)"}, "Au3": {"isomer_shift_mm_per_s": null, "quadrupole_splitting_mm_per_s": 2.8, "Vzz_1e21_V_per_m2": 26.1, "asymmetry": 0.26, "Vzz_axis": "at 83° to its shortest bond (to Sb)"}, "Au4": {"isomer_shift_mm_per_s": null, "quadrupole_splitting_mm_per_s": -1.23, "Vzz_1e21_V_per_m2": -10.6, "asymmetry": 0.76, "Vzz_axis": "at 30° to its shortest bond (to Sb)"}}}, "structure": {"cell": {"a": 4.418, "b": 9.123, "c": 9.572, "alpha": 107.35, "beta": 94.8, "gamma": 93.99}, "sites": [["Au", "2i", 0.0929, 0.707, 0.6911], ["Au", "2i", 0.439, 0.9911, 0.7965], ["Au", "2i", 0.3866, 0.7714, 0.3325], ["Au", "2i", 0.4621, 0.2554, 0.0586], ["Sn", "1a", 0, 0, 0], ["Sb", "2i", 0.0463, 0.6631, 0.0665], ["Sb", "2i", 0.1993, 0.0906, 0.4285], ["Sb", "2i", 0.4244, 0.4781, 0.3432]], "relaxed_in": "r²SCAN", "starting_structure": "a calculated one from the Alexandria database"}, "ground_state": {"method": "r²SCAN", "program": "dft", "energy_above_hull_meV_per_atom": 78, "magnetic_order": "none"}, "notes_on_the_results": {"notes": ["The parameters are for atoms at rest. Velocities are for the γ ray of 77.3 keV. The splitting has the sign of eQVzz, for the ground level's tabulated quadrupole moment Q of +547 mb (Stone, IAEA, INDC(NDS)-0833, 2021). A site's number counts its element's sites in the structure's order.", "At Au1 the isomer shift comes out as +2.31 mm/s.", "At Au2 the isomer shift comes out as +1.95 mm/s.", "At Au3 the isomer shift comes out as +2.50 mm/s.", "At Au4 the isomer shift comes out as +1.89 mm/s.", "By Löwdin's projections in the DFT code, Au1's d orbitals hold 9.68 electrons, and dxy + dx²−y² − (dxz + dyz)/2 − dz² is −0.11, with z along the axis of Vzz; Au2's d orbitals hold 9.70 electrons, and dxy + dx²−y² − (dxz + dyz)/2 − dz² is −0.04, with z along the axis of Vzz; Au3's d orbitals hold 9.66 electrons, and dxy + dx²−y² − (dxz + dyz)/2 − dz² is −0.16, with z along the axis of Vzz. These counts move charge from anions to cations, so they compare only between sites with like neighbours, and to about 0.03 electron. A positive imbalance makes Vzz more positive, but uneven p orbitals, which aren't counted, often outweigh it.", "The isomer shift is against a source in Pt, from the density at the nucleus by a straight line that is fitted to the measured shifts of 12 sites. It misses those by nearly a fifth of their range, so the shift isn't given as a value.", "The remaining notes are on the crystal's structure and ground state.", "The crystal's relaxation moved far from the starting structure.", "Started from a learned potential's guess instead, DFT relaxes the crystal into another form, with space group P-1 and 23.69 Å³ per atom, which is 5 meV per atom lower, and which the energy above the hull doesn't count."]}, "run_times": {"this_property": ["r²SCAN single point with electric field gradients (15 atoms, 576 k-points): 2.4 min on 16 vCPUs (Intel Xeon).", "r²SCAN single point with electric field gradients on a coarser k-mesh as a check (15 atoms, 275 k-points): 57 s on 16 vCPUs (Intel Xeon).", "r²SCAN single point (15 atoms, 275 k-points): 2.9 min on 16 vCPUs (Intel Xeon).", "Together these used 99 vCPU-minutes."]}}